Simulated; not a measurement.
{"formula": "Zr6FeTe2", "space_group": "P-62m", "property": "relaxed structure and formation energy", "method": {"name": "r²SCAN", "program": "dft", "known_error": "On magnetic metals in our tests, it missed measured formation enthalpies by 0.08 eV per atom and volumes by 2% on average. Its competing phases and elements may have used one too. Put on one zero, their energies agreed within 0.13 meV per atom in nine of ten, but about one magnetic run in fifty ended in another state."}, "notes": ["A learned potential took the relaxation's first steps, and DFT finished it. No distortion of lower symmetry was looked for, except any that an order of spins or orbitals brings, so the crystal may be unstable against one.", "The values with spin–orbit coupling rest on a further run, with no atom moved and the spins started along c. All the others leave it out.", "The hull is built from a list of measured and predicted phases of these elements, in the same method. Most of those were relaxed by a learned potential and then loosely by DFT, which in a few left the potential's cell as it was.", "In our tests the cohesive energies of 22 transition metals missed by 0.4 eV per atom on average, and a compound carries its elements' errors in proportion.", "The states at the Fermi level are averaged over about 0.1 eV.", "A label such as Zr1 counts that element's sites, in the structure's order.", "Our list of phases has no other structure of this formula, so none was compared.", "r²SCAN can give a metal moments that are too large, or that the real one lacks, and can choose the wrong order."], "caution": "Some of these results are doubtful; see the notes after them.", "structure": {"cell": {"a": 7.766, "c": 3.68}, "sites": [["Zr", "3f", 0.4074, 0, 0], ["Zr", "3g", 0.7603, 0, 0.5], ["Fe", "1a", 0, 0, 0], ["Te", "2d", "1/3", "2/3", 0.5]], "relaxed_in": "r²SCAN", "before_relaxation": {"source": "a measured one from the Crystallography Open Database", "space_group": "P-62m", "cell": {"a": 7.752, "c": 3.626}, "sites": [["Zr", "3f", 0.4039, 0, 0], ["Zr", "3g", 0.7572, 0, 0.5], ["Fe", "1a", 0, 0, 0], ["Te", "2d", "1/3", "2/3", 0.5]]}}, "values": {"formation_energy_eV_per_atom": -0.549, "energy_above_hull_meV_per_atom": 0, "cohesive_energy_eV_per_atom": 5.36, "band_gap_eV": 0.0, "states_at_fermi_level_per_eV_per_atom": 0.59, "unenhanced_sommerfeld_coefficient_mJ_per_K2_per_mol_of_atoms": 1.38, "density_g_per_cm3": 7.42, "volume_Å3_per_atom": 21.36, "magnetic_order": "ferromagnetic", "kind_of_order_is_decided_in_this_method": false, "net_moment_μB_per_formula_unit": 1.32, "formation_energy_with_spin_orbit_eV_per_atom": -0.545, "band_gap_with_spin_orbit_eV": 0.0, "states_at_fermi_level_with_spin_orbit_per_eV_per_atom": 0.59, "dimensions_of_bonding": 3, "is_polar": false, "nearest_neighbours_Å": {"Zr–Fe": 2.62, "Zr–Te": 2.99}, "neighbours": {"Zr1": "4 Te at 2.99 Å, 1 Fe at 3.16 Å and 8 Zr (2 at 3.30, 4 at 3.31 and 2 at 3.68 Å)", "Zr2": "2 Fe at 2.62 Å (89° apart), 2 Te at 3.02 Å and 10 Zr at 3.22 to 3.68 Å", "Fe": "9 Zr (6 at 2.62 and 3 at 3.16 Å)", "Te": "9 Zr (6 at 2.99 and 3 at 3.02 Å)"}, "shortest_distances_of_other_pairs_Å": {"Fe–Fe": 3.68}, "lowest_mixture_of_other_formulas": [{"formula": "Zr3Te", "space_group": "I-4", "share_of_atoms": 0.762, "formation_energy_eV_per_atom": -0.577, "structure_is_from": "the Materials Project"}, {"formula": "ZrFe2", "space_group": "Fd-3m", "share_of_atoms": 0.167, "formation_energy_eV_per_atom": -0.199, "structure_is_from": "the Materials Project"}, {"formula": "Zr5Te4", "space_group": "I4/m", "share_of_atoms": 0.071, "formation_energy_eV_per_atom": -0.961, "structure_is_from": "the Materials Project"}], "energy_above_that_mixture_meV_per_atom": -7}, "measured": ["Measured at an unlisted temperature: a = 7.752 Å and c = 3.626 Å (Inorganic Chemistry, 1996; COD 4323975). The relaxed volume is 1.9% larger. In the measured cell, the relaxed fractional coordinates put every atom within 0.03 Å of its measured place."], "notes_on_the_results": {"notes": ["Through its 4 Te, Zr1 shares edges with 8 Zr, and corners with 16 Zr (Zr–Te–Zr 67 to 142°). Through its 2 Te, Zr2 shares edges with 2 Zr, and corners with 12 Zr (Zr–Te–Zr 67 to 142°). That count leaves out Fe.", "The formation energy is relative to ω-Zr (lower in r²SCAN than its usual form), ferromagnetic bcc Fe and trigonal Te.", "The relaxed crystal is itself among the listed phases, one from the Materials Project, and the Materials Project or the COD lists a sample in its space group.", "The magnetic order is undecided, since an order that lay near or below parallel spins in rougher runs has no final run on this structure.", "A distortion to a lower symmetry shifts atoms by up to 0.07 Å, which is averaged out in the structure that is given."]}, "run_times": {"relaxation_and_ground_state": ["The learned potential PET-OMat, first guess at the structure, which DFT may not use (9 atoms): 9 s on 4 vCPUs (Intel Xeon).", "r²SCAN single point, 6 runs (9 atoms): from 13 s (275 k-points, light settings) to 45 s (576 k-points, spin-polarised, light settings) on 4 vCPUs (AMD EPYC), summing to 2.8 min.", "r²SCAN single point, 15 runs (spin-polarised): from 14 s (18 atoms, 5×5×5 k-mesh, light settings) to 3.6 min (36 atoms, 144 k-points, light settings) on 16 vCPUs (AMD EPYC), summing to 23 min.", "r²SCAN relaxation, 2 runs (9 atoms, spin-polarised): 83 s (275 k-points, 7 steps) and 2.3 min (686 k-points, 8 steps) on 16 vCPUs (AMD EPYC).", "r²SCAN single point, 4 runs (9 atoms, spin-polarised, light settings): from 51 s (275 k-points) to 90 s (528 k-points) on 4 vCPUs (AMD EPYC), summing to 4.6 min.", "r²SCAN single point (9 atoms, 686 k-points, spin-polarised): 41 s on 16 vCPUs (AMD EPYC).", "r²SCAN relaxation, 3 runs (spin-polarised): from 58 s (18 atoms, 120 k-points, 6 steps) to 5.0 min (36 atoms, 168 k-points, 4 steps) on 16 vCPUs (AMD EPYC), summing to 9.3 min.", "r²SCAN single point with band energies (18 atoms, 240 k-points, bands at 128 k-points, spin-polarised): 2.4 min on 16 vCPUs (AMD EPYC).", "r²SCAN single point with density of states (18 atoms, 64 k-points, 512-point k-mesh for the density of states, spin-polarised): 68 s on 16 vCPUs (AMD EPYC).", "r²SCAN+SOC single point with density of states (18 atoms, 64 k-points, 512-point k-mesh for the density of states): 21 min on 16 vCPUs (AMD EPYC).", "Together these used 17 vCPU-hours."]}}